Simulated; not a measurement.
{"formula": "Y2CuIn3", "space_group": "Cm", "property": "electric field gradients and quadrupole couplings", "method": {"name": "r²SCAN", "program": "dft", "known_error": "In our tests on 74 crystals, none a known magnet or with a U, 83 quadrupole couplings lay typically 10% from the measured ones, but small ones can be far off, and in four salts with nearly degenerate d orbitals Fe's Mössbauer splittings were mostly 1.6 to 3 times too large."}, "notes": ["The gradients are for atoms at rest. Vzz is the tensor's principal value of largest size. A coupling is the size of eQVzz/h, for the isotope's tabulated quadrupole moment Q (Stone, IAEA, INDC(NDS)-0833, 2021). A site's number counts its element's sites in the structure's order.", "Spin–orbit coupling is left out, which can move the gradients at and beside In. In our tests it moved some heavy elements' by next to nothing, and Bi's in Bi₂Se₃ by over half.", "The gradients are those of the magnetic state, whose order, uneven filling of the orbitals or slight distortion can give a site a gradient or an asymmetry that the structure's symmetry forbids. Where it makes a site's atoms differ, the largest is given. An NQR line leaves out the hyperfine field of that order, which would split it."], "caution": "Some of these results are doubtful; see the notes after them.", "structure": {"cell": {"a": 10.888, "b": 4.706, "c": 7.361, "beta": 131.69}, "sites": [["Y", "2a", 0, 0, 0], ["Y", "2a", 0.0598, 0, 0.5554], ["Cu", "2a", 0.3512, 0, 0.5378], ["In", "2a", 0.3635, 0, 0.1649], ["In", "2a", 0.6665, 0, 0.9285], ["In", "2a", 0.708, 0, 0.4193]], "relaxed_in": "r²SCAN", "starting_structure": "a calculated one from the Alexandria database"}, "values": {"sites": {"Y1": {"Vzz_1e21_V_per_m2": -3.2, "asymmetry": 0.84}, "Y2": {"Vzz_1e21_V_per_m2": 3.76, "asymmetry": 0.91}, "Cu": {"Vzz_1e21_V_per_m2": 1.1, "asymmetry": 0.46, "Vzz_axis": "at 58° to its shortest bond (to In)", "isotope": "63Cu", "quadrupole_coupling_size_MHz": 5.83, "highest_NQR_line_MHz": 3.02}, "In1": {"Vzz_1e21_V_per_m2": -2.95, "asymmetry": 0.02, "isotope": "115In", "quadrupole_coupling_size_MHz": 55.0, "highest_NQR_line_MHz": 9.17}, "In2": {"Vzz_1e21_V_per_m2": 6.57, "asymmetry": 0.75, "isotope": "115In", "quadrupole_coupling_size_MHz": 123, "highest_NQR_line_MHz": 19.5}, "In3": {"Vzz_1e21_V_per_m2": 14.3, "asymmetry": 0.85, "isotope": "115In", "quadrupole_coupling_size_MHz": 267, "highest_NQR_line_MHz": 41.7}}}, "ground_state": {"method": "r²SCAN", "program": "dft", "energy_above_hull_meV_per_atom": 33, "magnetic_order": "ferromagnetic"}, "notes_on_the_results": {"notes": ["By Löwdin's projections, Cu's d orbitals hold 9.73 electrons, and dxy + dx²−y² − (dxz + dyz)/2 − dz² is −0.03, with z along the axis of Vzz. These counts move charge from anions to cations, so they compare only between sites with like neighbours, and to about 0.03 electron. A positive imbalance makes Vzz more positive, but uneven p orbitals, which aren't counted, often outweigh it.", "At Y1, Y2, In1, In2 and In3, a coarser mesh of k-points may change the gradient by up to a quarter, or by 0.04 × 10²¹ V/m² where it is small.", "Where the asymmetry is near 1, Vzz's sign and axis say little.", "The remaining notes are on the crystal's structure and ground state.", "Another structure of this formula, one built by analogy with a form of Y₂CuGa₃, in space group P3m1, lies 26 meV per atom below the crystal.", "DFT often gives a metal weak moments that the real one lacks, so this one's may not be real."]}, "run_times": {"this_property": ["r²SCAN single point with electric field gradients, 2 runs (6 atoms, spin-polarised): 2.0 min (1,440 k-points) and 4.5 min (2,880 k-points) on 16 vCPUs.", "r²SCAN single point (6 atoms, 648 k-points, spin-polarised): 51 s on 16 vCPUs (AMD EPYC).", "Together these used 2.0 vCPU-hours."]}}